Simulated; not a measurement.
{"formula": "Bi2MnTe4", "space_group": "R-3m", "property": "the thermal expansion, the Grüneisen parameter, and the volume and bulk modulus when warm", "method": {"name": "quasi-harmonic phonons, starting from the crystal as relaxed in r²SCAN+rVV10", "program": "The DFT code; the learned potential PET-OMat; the learned potential PET-MAD", "settings": {"functional": "r2SCAN", "axes": false}, "run_in": "r²SCAN+rVV10", "by_quantity": ["Grüneisen parameter: r²SCAN+rVV10, quasi-harmonic to first order, at 300 K", "heat capacity: r²SCAN+rVV10, quasi-harmonic to first order, at constant pressure, with the electrons' part, if any, at 300 K", "linear thermal expansion: r²SCAN+rVV10, quasi-harmonic to first order, at 300 K; a mean over directions", "mean linear thermal expansion: r²SCAN+rVV10, quasi-harmonic to first order; a mean over directions"], "in_general": "Phonons at a few wavevectors are calculated with the crystal pulled and pushed, after relaxing it in the chosen functional. Grüneisen's relation gives the expansion, at the volume of 0 K. Further anharmonicity and magnetic disorder are left out. For 50 simple crystals at 300 K, PBEsol and r²SCAN were typically 5–10% off measurement, and one time in ten a quarter off (Adachi, 2009; Corruccini and Gniewek, 1961; others). The DFT code gives the forces and stresses. Our own scripts take the compliance and the phonons by finite differences, and sum over the modes. Learned potentials, on structures that they relaxed, usually guide the choice of wavevectors and swelling.", "caveats": ["Learned potentials only chose its wavevectors and screened its stability.", "Here the full approximation takes each frequency as a straight line in the strain. In our test on seven cubic crystals, a fifth to a third of its rise over the first-order value came from that simplification.", "This first-order formula was chosen here over the full quasi-harmonic one because it matched measured expansions better, and this crystal may have been among those compared."]}, "caution": "Some of these results are doubtful; see the notes after them.", "values": {"mean_linear_thermal_expansion_at_300_K_by_r²SCAN+rVV10_in_10⁻⁶/K": 14.7, "mean_linear_thermal_expansion_from_300_to_1000_K_by_r²SCAN+rVV10_in_10⁻⁶/K": 14.8, "mean_Grüneisen_parameter_at_300_K_by_r²SCAN+rVV10": 1.03, "thermal_pressure_coefficient_at_300_K_by_r²SCAN+rVV10_in_MPa/K": 1.31, "Reuss_bulk_modulus_at_300_K_by_r²SCAN+rVV10_in_GPa": null, "heat_capacity_at_constant_pressure_at_300_K_by_r²SCAN+rVV10_in_J/(K·mol_of_atoms)": 24.8, "volume_at_300_K_with_vibrations_by_r²SCAN+rVV10_in_Å³_per_atom": "32.41 (and 31.97 without them)", "mean_linear_thermal_expansion_at_300_K_in_the_full_quasi-harmonic_approximation_by_r²SCAN+rVV10_in_10⁻⁶/K": null, "share_of_the_positive_part_of_the_expansion_at_300_K_that_modes_with_a_negative_Grüneisen_parameter_cancel_by_r²SCAN+rVV10_in_%": 0}, "structure": {"cell": {"a": 4.311, "c": 41.716}, "sites": [["Bi", "6c", 0, 0, 0.4217], ["Mn", "3a", 0, 0, 0], ["Te", "6c", 0, 0, 0.1299], ["Te", "6c", 0, 0, 0.2963]], "relaxed_in": "r²SCAN+rVV10", "starting_structure": "a measured one from the Crystallography Open Database"}, "notes_on_the_results": {"notes": ["Thermal expansion, quasi-harmonic to first order, in the DFT code with r²SCAN+rVV10. The phonons are frozen waves at the 8 distinct wavevectors of a superlattice 17.2 Å across, in supercells of up to 56 atoms, with the crystal pulled and pushed by up to 0.8%. The modes that bend and part the layers lie in a small part of the zone, so our own scripts interpolate the force constants to a dense mesh, leaving out the long-range field of any polar mode. As a check, a set that samples the zone more coarsely (the 4 distinct wavevectors of a superlattice 8.6 Å across, in supercells of up to 28 atoms) gives a mean coefficient of 15.3 × 10⁻⁶/K and a mean Grüneisen parameter of 1.07.", "At 300 K the mean linear coefficient is 14.7 × 10⁻⁶/K. The mean coefficient is 12.9 at 100 K, 14.3 at 200 K, 14.8 at 400 K, 14.8 at 500 K, 14.9 at 700 K and 14.9 at 1000 K, and averages 14.8 from 300 to 1000 K. By 1300 K its mean length has changed by over 1.7%, beyond which this first-order theory isn't trusted. At face value, and if the crystal stays solid, it gives 14.9 at 1300 K. The modes and the stiffness are kept as at 0 K, so a real crystal's coefficient usually rises further when hot.", "At 300 K the coefficient is the mean Grüneisen parameter, 1.03, times the heat capacity, 1.27 J/(K cm³), over three times the bulk modulus, 29.7 GPa by Reuss's bound, all at the volume that zero-point motion gives at 0 K. The first two multiply to the thermal pressure coefficient, by which the pressure rises at fixed volume: 1.31 MPa/K. The full quasi-harmonic approximation, which lets the crystal soften as it swells, gives 17.5 × 10⁻⁶/K, which differs by over 15%, and so isn't counted as a result. In our test on alkali halides it was, in PBEsol, 30 to 60% above measurement, and in r²SCAN 10 to 25%, while the first-order value was within 10% in both. Here the full approximation takes each frequency as a straight line in the strain. In our test on seven cubic crystals, a fifth to a third of its rise over the first-order value came from that simplification.", "The lowest third of the modes, at 48 cm⁻¹ on average and with 54% of their kinetic energy on Bi, have a Grüneisen parameter of 0.90, and add 4.4 × 10⁻⁶/K to the mean coefficient. For the middle third (91 cm⁻¹, 75% on Te) those are 1.22 and 5.8, and for the highest (127 cm⁻¹, 54% on Te) 0.95 and 4.5. In the coarser set of wavevectors the parameters differ from these by up to 0.23, and the frequencies by up to 2%. Modes with a negative Grüneisen parameter cancel under 1% of what the rest adds. In the coarser set that share is 0%.", "Zero-point motion changes the static crystal's volume by +0.28%, and warming to 300 K by a further +1.09%, which makes 32.41 Å³ per atom. The bulk modulus, 30.7 GPa in the static crystal, changes far more steeply with that than a crystal's usually does. So the 25.9 GPa that it comes to when warm isn't counted as a result, and the coefficients, which are divided by it, are less sure. The heat capacity at 300 K is 24.5 J/(K·mol of atoms) at constant volume, and 24.8 at constant pressure.", "The calculated modes' frequencies follow, in cm⁻¹ at the volume of 0 K, with each one's Grüneisen parameter under an even pressure in brackets. At Γ: 2 × 29 (2.72), 47 (2.75), 2 × 55 (1.26), 2 × 71 (2.62), 86 (0.47), 2 × 95 (1.04), 2 × 109 (0.94), 120 (0.75), 2 × 128 (1.28), 137 (0.19), 152 (0.50), 157 (0.54). At q = (0, 0, 3/2): 2 × 14 (8.71), 20 (8.76), 2 × 25 (1.05), 41 (0.69), 2 × 57 (1.57), 2 × 66 (1.86), 91 (0.89), 2 × 99 (1.81), 2 × 107 (0.50), 120 (0.75), 2 × 129 (1.31), 150 (0.49), 152 (0.48), 161 (0.65). At q = (1/4, 0, 1): 31 (0.52), 31 (0.16), 38 (1.22), 39 (1.45), 52 (1.00), 55 (0.40), 60 (1.63), 72 (1.84), 73 (1.90), 84 (0.77), 88 (1.05), 96 (1.37), 105 (0.90), 106 (1.37), 112 (1.20), 115 (0.90), 127 (0.75), 127 (1.42), 133 (0.63), 136 (0.58), 154 (0.75). At q = (0, 1/4, 1/2): 32 (0.95), 33 (0.66), 37 (0.95), 40 (1.87), 48 (−0.20), 58 (1.10), 61 (1.62), 72 (1.90), 72 (1.81), 85 (0.82), 88 (1.02), 96 (1.24), 105 (1.37), 106 (0.98), 111 (1.18), 115 (0.88), 127 (1.44), 129 (0.85), 131 (0.55), 137 (0.60), 154 (0.71). At q = (1/2, 0, 1/2): 38 (0.07), 40 (−0.08), 46 (1.01), 48 (1.32), 59 (0.74), 62 (0.30), 71 (2.34), 72 (0.88), 78 (0.60), 84 (1.50), 94 (1.07), 100 (1.11), 104 (1.04), 106 (1.20), 106 (1.39), 115 (0.69), 119 (1.11), 127 (1.51), 129 (1.11), 131 (0.63), 154 (0.88). At q = (0, 1/2, 1): 42 (0.77), 42 (1.25), 44 (0.20), 45 (0.57), 58 (0.24), 64 (0.65), 69 (2.25), 73 (0.87), 78 (0.69), 83 (1.41), 98 (0.93), 99 (1.89), 102 (0.57), 106 (1.31), 107 (1.21), 116 (0.91), 120 (1.19), 127 (1.49), 129 (1.15), 130 (0.44), 153 (0.88). At q = (1/4, 1/4, 0): 40 (0.50), 44 (0.98), 51 (0.17), 55 (0.69), 59 (0.47), 59 (0.69), 73 (1.02), 77 (2.13), 80 (0.81), 87 (1.15), 94 (0.73), 101 (1.14), 103 (1.72), 105 (1.23), 108 (0.91), 115 (0.90), 120 (1.09), 122 (0.81), 123 (0.75), 137 (1.20), 144 (1.14). At q = (1/4, 1/4, 3/2): 41 (0.86), 43 (0.58), 53 (0.49), 53 (0.27), 58 (0.31), 60 (0.91), 73 (0.99), 76 (2.04), 81 (0.93), 87 (1.19), 94 (0.72), 101 (1.27), 104 (1.77), 106 (1.31), 106 (0.79), 115 (0.77), 120 (1.32), 121 (0.67), 123 (0.66), 137 (1.21), 144 (1.13). Here q is in the reciprocal axes of the conventional cell.", "In DFT the crystal is stable at the wavevectors that were calculated, at the volume that it has at rest. But in the learned potential PET-OMat, which relaxes the structure in place of DFT, the crystal has an imaginary mode of 11i cm⁻¹ at rest or under a slight strain. None of the distortions that DFT tried, frozen in with nothing relaxed, lowers its energy noticeably. If it has a very soft mode after all, DFT's wavevectors miss what that adds. Left out are defects, melting and other changes of phase, and any anharmonicity beyond the modes' shift with strain. The spins keep their order at 0 K, so what its loss does to the volume, which makes Invar and other magnets shrink, is left out too. In our test in r²SCAN+rVV10 on four simple layered crystals, none of them a halide, the mean coefficient was up to 15% off the measured one, and an axis's up to a third."], "on_the_method": {"caveats": ["In DFT the crystal is stable at the wavevectors that were calculated, at the volume that it has at rest. But in the learned potential PET-OMat, which relaxes the structure in place of DFT, the crystal has an imaginary mode of 11i cm⁻¹ at rest or under a slight strain.", "The full quasi-harmonic approximation, which lets the crystal soften as it swells and here, as a simplification, takes each frequency as a straight line in the strain, gives 17.5 × 10⁻⁶/K, which differs by over 15%, and so isn't counted as a result. In our test on alkali halides it was, in PBEsol, 30 to 60% above measurement, and in r²SCAN 10 to 25%, while the first-order value was within 10% in both.", "None of the distortions that DFT tried, frozen in with nothing relaxed, lowers its energy noticeably. If it has a very soft mode after all, DFT's wavevectors miss what that adds. Left out are defects, melting and other changes of phase, and any anharmonicity beyond the modes' shift with strain. The spins keep their order at 0 K, so what its loss does to the volume, which makes Invar and other magnets shrink, is left out too. In our test in r²SCAN+rVV10 on four simple layered crystals, none of them a halide, the mean coefficient was up to 15% off the measured one, and an axis's up to a third."]}}, "run_times": {"this_calculation": ["The learned potential PET-OMat, relaxation, and quasi-harmonic phonons in supercells (7-atom unit cell): 40 s on 4 vCPUs (Intel Xeon).", "The learned potential PET-OMat, search for soft phonons and shears in small supercells, with nothing relaxed (14-atom unit cell, 9 irreducible q-points): 21 s on 4 vCPUs (Intel Xeon).", "The learned potential PET-MAD, search for soft phonons and shears in small supercells, with nothing relaxed (14-atom unit cell, 9 irreducible q-points): 30 s on 4 vCPUs (Intel Xeon).", "r²SCAN+rVV10 single point, 92 runs (spin-polarised): from 30 s (14 atoms, 100 k-points) to 16 min (28 atoms, 60 k-points) on 16 vCPUs, summing to 8.9 h.", "r²SCAN+rVV10 single point, 52 runs (56 atoms, spin-polarised): from 8.2 min (36 k-points) to 45 min (42 k-points) on 32 vCPUs, summing to 16 h.", "Together these used 648 vCPU-hours."]}}